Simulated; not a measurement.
{"formula": "Sc4Mg3Fe", "space_group": "P4/mmm", "property": "altermagnetism and spin splitting", "method": {"name": "r²SCAN", "program": "dft", "known_error": "Its classing of a given order agreed with a second analysis for all 137 antiferromagnets in our tests, so it is as sure as the calculated order and structure."}, "notes": ["The remaining notes are on the crystal's structure and ground state.", "r²SCAN puts the magnetic metals Cr, Fe and Co too low in energy beside many of their compounds, so one that has been made can seem unstable, most of all where that element is among its competing phases.", "r²SCAN can give a metal moments that are too large, or that the real one lacks, and can choose the wrong order."], "caution": "The crystal's structure or ground state is in some doubt; see the notes after the results.", "structure": {"cell": {"a": 3.25, "c": 16.458}, "sites": [["Sc", "2g", 0, 0, 0.1354], ["Sc", "2g", 0, 0, 0.4079], ["Mg", "1c", 0.5, 0.5, 0], ["Mg", "2h", 0.5, 0.5, 0.2687], ["Fe", "1d", 0.5, 0.5, 0.5]], "relaxed_in": "r²SCAN", "starting_structure": "a calculated one from the Alexandria database"}, "values": {"is_altermagnet": false, "largest_spin_moment_within_a_sphere_μB": 2.18}, "ground_state": {"method": "r²SCAN", "program": "dft", "energy_above_hull_meV_per_atom": 37, "magnetic_order": "antiferromagnetic", "kind_of_order_is_decided_in_this_method": false}, "notes_on_the_results": {"notes": ["In the calculated order, spins are parallel out to 16.25 Å, and opposed in all of the Fe–Fe pairs at 16.46 Å and in none at 16.57 Å. The real crystal's pattern can be another.", "It isn't an altermagnet, since a translation takes one spin's atoms to the other's, which makes the two spins' bands the same at every k-point. None of the orders that were searched is one.", "The remaining notes are on the crystal's structure and ground state.", "The magnetic order is undecided, since the lowest states are too close to rank with confidence."]}}